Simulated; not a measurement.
{"material": "amorphous SiO₂/largely crystalline HfO₂ with an oxide layer of 50% Gd and 50% Ge", "family": "dipole layers between amorphous silica and largely crystalline hafnia", "design": {"dopant": "Ge", "codopant": "Gd", "share": 50}, "added_cations_1e14_per_cm2": {"Gd": 3.63, "Ge": 3.63}, "method": "Learned potentials made this structure. NEP89 quenched the two films, and PET-MAD relaxed them, and then, with every mass set to 25 u, melted the middle of the stack at 5000 K, held it at 3200 K for 4.5 ps, cooled it to 1400 K in 9 ps and then to 100 K, and relaxed it. r²SCAN in VASP at 420 eV (PAW, Γ point, dipole correction) then relaxed it for up to 12 steps, towards 0.12 eV/Å. Atoms tagged 0 stayed where the potentials put them, and those tagged 2 moved as one body. A threshold shift is the vacuum step of a blank, which is the same stack with a layer of HfO₂, less this stack's. The learned potential is poor for open 4f shells, so it melted Y in place of Gd, and only the DFT relaxation tells the two apart. There Gd is trivalent, with its 4f electrons held in the core, so their levels are left out of the gap. Our DFT code has no PAW file of Eu, Gd or Yb with 4f in the core, so VASP calculated these cells. The undoped ones are our DFT code's.", "check_against_measurements": "This method missed its check: for six elements, differences between mean shifts were 0.32 V off, where 0.25 was allowed and predicting no change gives 0.44. That supports a large change's direction, and not its size. The other quantities are unchecked. Measured with Gd alone, in other stacks: about −0.35 V from a cap of unknown dose, though +0.11 V without the gate's silicon overlayer (Caraveo-Frescas et al., Applied Physics Letters, 2012). No measured shift was compared for Ge.", "limits": "There is no silicon channel, gate metal or fixed charge, and the layer was put at the interface by hand. The potentials have no explicit long-range electrostatics. PET-MAD's energies favour large dipoles more than r²SCAN's do, so it probably exaggerates differences between layers. The slab's free faces can set its gap. The melt's height is fixed by an assumed volume for each oxide, which the added thickness mostly repeats.", "note": "This is one small glass. Its step scatters from glass to glass by 0.6 to 1.2 V, depending on the layer, so only the mean of many is a prediction. A state's shares are of its weight inside VASP's PAW spheres, and another division would give other shares.", "zero_of_the_shifts": "The blank only adds HfO₂ to HfO₂, which should shift nothing, yet its vacuum step lies 0.26 ± 0.05 V from that of the stack with no layer, for an unknown cause. So the zero of these shifts is unsure by about that much, and those from the blank were mostly more negative than the measured ones.", "threshold_shift_of_all_cells_V": {"mean": -0.28, "standard_error": 0.069, "cells": 125, "mean_from_the_stack_with_no_layer": -0.024}, "r2SCAN": {"vacuum_step_hafnia_less_silica_eV": -0.461, "slab_gap_eV": 3.92, "highest_filled_state_shares": {"O": 0.89, "Si": 0.0, "Hf": 0.09, "Gd": 0.01, "Ge": 0.01}, "lowest_empty_state_shares": {"O": 0.37, "Si": 0.05, "Hf": 0.29, "Gd": 0.1, "Ge": 0.18}, "threshold_shift_V": -1.241, "largest_force_left_eV_per_angstrom": 0.218, "dopants": {"Gd": {"effective_coordination_number": 4.56, "oxygen_bond_angstrom": 2.256, "share_of_its_oxygens_on_Si": 0.67, "share_of_its_oxygens_on_Hf": 0.22}, "Ge": {"effective_coordination_number": 4.12, "oxygen_bond_angstrom": 1.777, "share_of_its_oxygens_on_Si": 0.38, "share_of_its_oxygens_on_Hf": 0.44}}, "Si_O_Si_bridges": 41, "oxygens_on_one_Si": 14, "O_O_bonds": 0}, "structure_from_the_learned_potentials": {"cell_angstrom": [10.5, 10.5, 29.0], "elements": "O O O O O Si Si Si Si O Si Si O O O O O O O O Si Si O O Si Si O O O O Si O O Si Si O O Si O O Si Si Si Si O Si O O O O O O Si Si O O O Si O O O O O Si O O O O O Si O O Hf O Hf Hf Hf Hf O O O O O O O O O O O Hf O O O O O O O O O O O O O O Hf Hf Hf O O O O O Hf Hf Hf O O O O O Hf Hf Hf Hf Hf Hf O Hf O Hf Hf O O O O O Hf Hf O O Hf O O O O O O O O Gd O O Ge O O Gd Gd O Gd Ge Ge Ge O O O O", "tags": "0110100111100100111001010110001111000011111110111000011100000000001110012211112111212112212221211212122112122121212112121221222211221111212221121111111111111111111111", "positions_angstrom": [[1.5, 6.109, 8.514], [7.188, 4.04, 13.37], [10.17, 7.698, 12.598], [9.453, 1.032, 5.187], [1.7, 6.292, 11.8], [4.208, 8.184, 6.192], [9.647, 2.476, 5.982], [2.404, 4.945, 12.418], [0.953, 7.748, 11.63], [4.309, 1.817, 11.081], [6.744, 3.98, 9.249], [3.072, 6.487, 8.381], [7.533, 4.379, 7.884], [8.159, 2.118, 11.772], [8.498, 3.562, 5.569], [2.8, 2.696, 7.506], [2.156, 1.545, 9.766], [7.805, 8.99, 12.948], [4.219, 9.677, 10.715], [9.347, 2.106, 7.545], [7.524, 4.675, 6.297], [7.674, 1.412, 10.441], [7.769, 8.031, 7.626], [5.361, 4.561, 9.76], [6.704, 9.218, 7.656], [0.148, 6.866, 8.897], [9.556, 4.377, 12.091], [3.265, 4.152, 5.422], [8.193, 6.123, 5.913], [9.105, 8.671, 5.386], [2.704, 2.156, 11.18], [2.092, 1.375, 12.464], [8.936, 0.67, 9.721], [8.586, 3.252, 12.855], [9.963, 10.041, 5.699], [0.976, 9.902, 5.179], [5.645, 8.907, 6.471], [2.952, 1.328, 8.371], [6.43, 0.371, 10.757], [2.4, 3.74, 11.286], [8.902, 5.386, 11.007], [4.838, 8.226, 10.166], [8.597, 7.635, 12.951], [5.375, 1.409, 15.208], [9.708, 5.805, 9.693], [2.338, 2.895, 5.95], [9.365, 2.612, 14.054], [3.781, 7.024, 9.782], [5.579, 7.662, 11.473], [3.351, 7.867, 7.545], [0.69, 3.065, 5.818], [9.98, 10.101, 7.321], [4.397, 5.188, 6.06], [4.883, 0.583, 10.202], [5.84, 8.805, 9.005], [3.944, 5.243, 12.884], [5.934, 4.643, 5.857], [2.359, 10.478, 5.794], [3.961, 5.355, 7.628], [3.424, 9.337, 5.372], [2.252, 0.192, 7.426], [2.692, 1.472, 5.2], [4.458, 0.77, 8.635], [8.807, 7.499, 6.519], [10.143, 7.243, 7.382], [4.354, 6.725, 5.445], [0.504, 7.963, 10.044], [6.914, 2.368, 9.374], [7.647, 4.522, 10.5], [9.003, 0.622, 8.102], [7.481, 0.161, 7.673], [1.797, 9.038, 12.034], [4.063, 4.992, 23.392], [5.213, 3.241, 23.817], [8.146, 8.678, 19.65], [5.618, 3.094, 18.453], [0.661, 6.803, 18.107], [0.422, 10.161, 18.688], [10.463, 3.251, 23.821], [1.63, 10.364, 20.21], [4.26, 6.327, 19.262], [3.649, 6.564, 16.462], [2.771, 3.248, 23.768], [9.955, 8.25, 18.812], [5.534, 4.992, 22.003], [6.938, 1.599, 18.253], [9.459, 10.288, 20.083], [5.533, 8.494, 22.0], [10.46, 10.25, 23.816], [5.826, 10.253, 18.08], [8.018, 10.248, 23.766], [8.06, 8.498, 21.809], [5.534, 1.495, 21.998], [5.606, 0.098, 16.108], [2.768, 10.245, 23.763], [4.146, 3.177, 19.902], [1.531, 3.189, 20.057], [2.812, 1.5, 21.808], [9.932, 1.45, 18.228], [2.811, 8.499, 21.804], [3.886, 3.813, 17.342], [5.21, 10.244, 23.813], [5.208, 6.742, 23.816], [9.273, 3.261, 19.845], [5.397, 6.544, 17.37], [1.399, 10.25, 22.29], [3.164, 1.29, 19.776], [8.062, 4.996, 21.811], [10.459, 6.747, 23.817], [10.267, 6.808, 16.341], [8.017, 6.751, 23.766], [7.627, 9.485, 17.96], [6.652, 3.244, 22.291], [8.329, 1.447, 19.685], [1.402, 3.251, 22.292], [4.976, 8.392, 18.129], [7.276, 6.819, 20.094], [8.063, 1.5, 21.81], [6.854, 10.276, 20.204], [8.02, 3.248, 23.768], [2.944, 4.885, 19.676], [4.061, 8.493, 23.389], [9.311, 8.497, 23.394], [7.979, 4.961, 19.651], [6.648, 6.744, 22.292], [9.314, 4.997, 23.395], [2.767, 6.749, 23.759], [4.066, 1.494, 23.392], [1.636, 4.985, 18.151], [0.266, 3.385, 18.491], [6.65, 10.246, 22.291], [0.283, 8.499, 22.004], [4.21, 10.114, 19.757], [6.816, 3.266, 20.182], [1.907, 8.556, 18.185], [6.489, 4.889, 18.193], [9.315, 1.5, 23.395], [3.358, 8.246, 19.531], [0.284, 1.503, 22.004], [2.812, 4.994, 21.806], [1.397, 6.748, 22.288], [1.982, 1.221, 18.09], [1.195, 0.141, 14.554], [0.283, 4.998, 22.002], [6.215, 2.705, 15.905], [9.676, 5.326, 18.597], [1.793, 6.704, 20.116], [5.85, 1.228, 13.71], [8.332, 6.776, 14.28], [5.813, 9.754, 12.879], [7.292, 7.094, 16.862], [3.754, 1.96, 15.319], [8.61, 6.428, 15.969], [1.464, 3.013, 16.389], [8.067, 6.578, 11.747], [5.774, 5.492, 11.717], [3.434, 4.885, 15.32], [4.386, 1.443, 17.991], [0.921, 2.291, 14.365], [3.006, 2.23, 16.936], [6.912, 4.154, 15.17], [2.274, 10.153, 13.319], [3.852, 9.662, 13.702], [5.642, 5.318, 15.408], [1.759, 4.352, 13.782], [8.399, 4.633, 15.954]]}, "structure_after_r2SCAN": {"cell_angstrom": [10.5, 10.5, 29.0], "elements": "O O O O O Si Si Si Si O Si Si O O O O O O O O Si Si O O Si Si O O O O Si O O Si Si O O Si O O Si Si Si Si O Si O O O O O O Si Si O O O Si O O O O O Si O O O O O Si O O Hf O Hf Hf Hf Hf O O O O O O O O O O O Hf O O O O O O O O O O O O O O Hf Hf Hf O O O O O Hf Hf Hf O O O O O Hf Hf Hf Hf Hf Hf O Hf O Hf Hf O O O O O Hf Hf O O Hf O O O O O O O O Gd O O Ge O O Gd Gd O Gd Ge Ge Ge O O O O", "tags": "0110100111100100111001010110001111000011111110111000011100000000001110012211112111212112212221211212122112122121212112121221222211221111212221121111111111111111111111", "positions_angstrom": [[1.5, 6.109, 8.514], [7.338, 4.053, 13.331], [10.25, 7.776, 12.56], [9.453, 1.032, 5.187], [1.726, 6.275, 11.779], [4.208, 8.184, 6.192], [9.647, 2.476, 5.982], [2.446, 4.952, 12.434], [1.031, 7.756, 11.606], [4.357, 1.798, 11.077], [6.77, 3.971, 9.255], [3.072, 6.487, 8.381], [7.533, 4.379, 7.884], [8.222, 2.101, 11.73], [8.498, 3.562, 5.569], [2.8, 2.696, 7.506], [2.179, 1.56, 9.777], [7.839, 8.844, 13.118], [4.24, 9.658, 10.711], [9.347, 2.106, 7.545], [7.524, 4.675, 6.297], [7.693, 1.395, 10.426], [7.769, 8.031, 7.626], [5.399, 4.578, 9.77], [6.704, 9.218, 7.656], [0.162, 6.885, 8.892], [9.666, 4.312, 12.007], [3.265, 4.152, 5.422], [8.193, 6.123, 5.913], [9.105, 8.671, 5.386], [2.757, 2.145, 11.197], [2.175, 1.342, 12.482], [8.955, 0.643, 9.714], [8.689, 3.218, 12.805], [9.963, 10.041, 5.699], [0.976, 9.902, 5.179], [5.645, 8.907, 6.471], [2.952, 1.328, 8.371], [6.466, 0.34, 10.725], [2.481, 3.732, 11.316], [8.964, 5.35, 10.983], [4.86, 8.214, 10.169], [8.72, 7.552, 12.984], [5.664, 1.457, 15.098], [9.726, 5.813, 9.661], [2.338, 2.895, 5.95], [9.448, 2.555, 14.006], [3.788, 7.026, 9.775], [5.646, 7.645, 11.443], [3.351, 7.867, 7.545], [0.69, 3.065, 5.818], [9.98, 10.101, 7.321], [4.397, 5.188, 6.06], [4.909, 0.555, 10.198], [5.843, 8.801, 8.996], [3.976, 5.297, 12.911], [5.934, 4.643, 5.857], [2.359, 10.478, 5.794], [3.961, 5.355, 7.628], [3.424, 9.337, 5.372], [2.252, 0.192, 7.426], [2.692, 1.472, 5.2], [4.458, 0.77, 8.635], [8.807, 7.499, 6.519], [10.143, 7.243, 7.382], [4.354, 6.725, 5.445], [0.553, 7.978, 10.027], [6.935, 2.358, 9.363], [7.7, 4.502, 10.482], [9.003, 0.622, 8.102], [7.481, 0.161, 7.673], [1.917, 9.015, 12.019], [4.508, 4.978, 23.166], [5.658, 3.227, 23.59], [8.567, 8.671, 19.423], [6.028, 3.064, 18.313], [1.108, 6.85, 17.954], [0.84, 10.174, 18.485], [10.908, 3.236, 23.594], [2.054, 10.357, 20.01], [4.675, 6.326, 19.121], [3.947, 6.618, 16.435], [3.216, 3.234, 23.541], [10.361, 8.269, 18.57], [5.978, 4.978, 21.776], [7.352, 1.58, 18.074], [9.872, 10.283, 19.848], [5.977, 8.48, 21.774], [10.904, 10.236, 23.589], [6.242, 10.245, 17.895], [8.462, 10.234, 23.54], [8.504, 8.484, 21.582], [5.979, 1.481, 21.772], [5.955, 0.094, 15.907], [3.213, 10.231, 23.537], [4.57, 3.146, 19.768], [1.96, 3.19, 19.813], [3.257, 1.486, 21.582], [10.377, 1.492, 18.053], [3.255, 8.485, 21.577], [4.191, 3.814, 17.33], [5.655, 10.23, 23.587], [5.653, 6.728, 23.589], [9.661, 3.282, 19.644], [5.76, 6.543, 17.259], [1.843, 10.236, 22.064], [3.592, 1.251, 19.589], [8.506, 4.982, 21.585], [10.904, 6.733, 23.59], [10.689, 6.724, 16.18], [8.461, 6.737, 23.54], [8.017, 9.468, 17.734], [7.096, 3.23, 22.065], [8.763, 1.452, 19.478], [1.846, 3.237, 22.066], [5.379, 8.403, 17.963], [7.686, 6.816, 19.895], [8.508, 1.486, 21.584], [7.297, 10.261, 19.983], [8.465, 3.234, 23.541], [3.378, 4.842, 19.449], [4.506, 8.479, 23.163], [9.756, 8.483, 23.168], [8.372, 4.967, 19.457], [7.092, 6.73, 22.065], [9.759, 4.983, 23.169], [3.212, 6.735, 23.533], [4.511, 1.48, 23.165], [2.019, 5.024, 17.95], [0.646, 3.463, 18.31], [7.094, 10.232, 22.064], [0.727, 8.485, 21.778], [4.646, 10.104, 19.592], [7.248, 3.242, 19.98], [2.325, 8.57, 18.018], [6.823, 4.871, 18.051], [9.76, 1.485, 23.169], [3.775, 8.249, 19.354], [0.729, 1.489, 21.778], [3.257, 4.98, 21.58], [1.841, 6.734, 22.061], [2.435, 1.061, 17.878], [1.288, 0.079, 14.589], [0.727, 4.984, 21.776], [6.48, 2.73, 15.848], [10.073, 5.381, 18.454], [2.212, 6.697, 19.9], [6.06, 1.321, 13.572], [8.632, 6.567, 14.243], [5.913, 9.748, 12.935], [7.702, 7.038, 16.823], [4.048, 1.989, 15.218], [9.011, 6.34, 15.936], [1.782, 3.024, 16.36], [8.169, 6.544, 11.753], [5.835, 5.471, 11.764], [3.556, 4.909, 15.351], [4.807, 1.445, 17.826], [1.008, 2.259, 14.399], [3.357, 2.216, 16.84], [7.173, 4.197, 15.135], [2.361, 10.113, 13.336], [3.937, 9.628, 13.745], [5.887, 5.354, 15.347], [1.807, 4.355, 13.793], [8.706, 4.545, 15.926]]}, "run_times": ["melt and quench of 2 cells with the learned potential PET-MAD, 64 runs (166 atoms): 2,104 to 4,694 s each on 4 vCPUs (AMD EPYC, Intel Xeon).", "r²SCAN relaxation in VASP, 128 runs (166 atoms): 551 to 18,823 s each on 16 vCPUs (AMD EPYC, Intel Xeon).", "HSE06 single point in VASP, 4 runs (166 atoms): 1,430 to 2,333 s each on 16 vCPUs (AMD EPYC, Intel Xeon)."]}